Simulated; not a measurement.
{"formula": "CaSn(OH)2Br2", "space_group": "P3m1", "property": "a calculation that gave no result", "of": {"calculation": "Bader's analysis"}, "method": {"name": "Bader's analysis, for the crystal as relaxed in r²SCAN", "program": "dft"}, "notes": ["The remaining notes are on the crystal's structure and ground state.", "The gap in r²SCAN is typically 20 to 30% too narrow, by our tests."], "structure": {"cell": {"a": 4.006, "c": 10.525}, "sites": [["Ca", "1a", 0, 0, 0], ["Sn", "1b", "1/3", "2/3", 0.4999], ["O", "1c", "2/3", "1/3", 0.0544], ["O", "1c", "2/3", "1/3", 0.5682], ["H", "1c", "2/3", "1/3", 0.1464], ["H", "1c", "2/3", "1/3", 0.6605], ["Br", "1a", 0, 0, 0.2985], ["Br", "1b", "1/3", "2/3", 0.8128]], "relaxed_in": "r²SCAN", "starting_structure": "a calculated one from the Open Quantum Materials Database"}, "ground_state": {"method": "r²SCAN", "program": "dft", "energy_above_hull_meV_per_atom": 68, "magnetic_order": "none"}, "notes_on_the_results": {"notes": ["The DFT code has no result, since this run didn't finish."]}, "run_times": {"this_calculation": ["r²SCAN single point with Bader charges, stopped by an error, 3 runs (8 atoms, 243 k-points): 17 to 24 s each on 16 vCPUs, summing to 61 s."]}}